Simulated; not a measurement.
{"formula": "NaTlI2", "space_group": "R-3m", "property": "relaxed structure and formation energy", "method": {"name": "r²SCAN+rVV10", "program": "our DFT code"}, "notes": ["A learned potential took the relaxation's first steps, and DFT finished it. No distortion of lower symmetry was looked for, except any that an order of spins or orbitals brings, so the crystal may be unstable against one.", "The values with spin–orbit coupling rest on a further run, with no atom moved. All the others leave it out. In our tests on six compounds, our DFT code and VASP differed by 0.01 eV per atom on average in the coupling's effect on the formation energy.", "The hull is built from a list of measured and predicted phases of these elements, in the same method. Most of those were relaxed by a learned potential and then loosely by DFT, which in a few left the potential's cell as it was.", "Without spin–orbit coupling, which lowers free atoms of Tl, Pb, Bi and Po, the cohesive energy is too high.", "The formation energy is relative to bcc Na, hcp Tl and solid I₂.", "Our list of phases has no other structure of this formula, so none was compared.", "Without spin–orbit coupling, the gap in r²SCAN+rVV10 of a halide of Tl or Pb is typically about 10% too narrow.", "With spin–orbit coupling a gap in r²SCAN+rVV10 is usually too narrow, so it needn't be nearer the real one than the gap without."], "values": {"formation_energy_eV_per_atom": -1.08, "energy_above_hull_meV_per_atom": 18, "cohesive_energy_eV_per_atom": 2.68, "band_gap_eV": 2.9, "gap_is_direct": false, "least_direct_gap_eV": 3.16, "density_g_per_cm3": 5.36, "volume_Å3_per_atom": 37.3, "magnetic_order": "none", "formation_energy_with_spin_orbit_eV_per_atom": -1.031, "band_gap_with_spin_orbit_eV": 2.61, "least_direct_gap_with_spin_orbit_eV": 2.81, "dimensions_of_bonding": 3, "is_polar": false, "nearest_neighbours_Å": {"Na–I": 3.22, "Tl–I": 3.48}, "neighbours": {"Na": "6 I at 3.22 Å [NaI₆ octahedron]", "Tl": "6 I at 3.48 Å [TlI₆ octahedron, angles 84 to 96°]", "I": "3 Na at 3.22 Å and 3 Tl at 3.48 Å"}, "lowest_mixture_of_other_formulas": [{"formula": "NaI", "space_group": "Fm-3m", "share_of_atoms": 0.5, "formation_energy_eV_per_atom": -1.472, "structure_is_from": "the Materials Project"}, {"formula": "TlI", "space_group": "Cmcm", "share_of_atoms": 0.5, "formation_energy_eV_per_atom": -0.724, "structure_is_from": "the Materials Project"}], "energy_above_that_mixture_meV_per_atom": 18}, "structure": {"cell": {"a": 4.653, "c": 23.869}, "sites": [["Na", "3a", 0, 0, 0], ["Tl", "3b", 0, 0, 0.5], ["I", "6c", 0, 0, 0.259]], "relaxed_in": "r²SCAN+rVV10", "before_relaxation": {"source": "a calculated one from the Alexandria database", "space_group": "R-3m", "cell": {"a": 4.776, "c": 24.036}, "sites": [["Na", "3a", 0, 0, 0], ["Tl", "3b", 0, 0, 0.5], ["I", "6c", 0, 0, 0.2587]]}}, "notes_on_the_results": {"notes": ["Through its 6 I, Na shares edges with 6 Na and 6 Tl, and corners with 6 Tl. Through its 6 I, Tl shares edges with 6 Na and 6 Tl, and corners with 6 Na.", "The relaxed crystal is itself among the listed phases, one from Alexandria.", "No moments survive from a start with parallel spins.", "The band gap is indirect, from the zone-boundary point k = (0, 0, 1.5) to the zone-boundary point k = (0, 0.5, 1). The least direct gap lies at the zone-boundary point k = (0, 0, 1.5). Here k is in the reciprocal axes of the conventional cell."], "on_the_method": {"known_error": "On compounds with a large volume per atom in our tests, it missed measured formation enthalpies by 0.06 eV per atom and volumes by 1.7% on average. Its competing phases and elements may have used any of our builds. Put on one zero, their energies agreed within 0.13 meV per atom in nine of ten, but about one magnetic run in fifty ended in another state."}}, "run_times": {"relaxation_and_ground_state": ["The learned potential PET-MAD, first guess at the structure, which DFT may not use (4 atoms): 19 s on 4 vCPUs (AMD EPYC).", "Our DFT code, r²SCAN+rVV10 single point, 2 runs (4 atoms): 5 s (49 k-points) and 8 s (64 k-points, spin-polarised) on 4 vCPUs (Intel Xeon).", "Our DFT code, r²SCAN+rVV10 relaxation, 2 runs (4 atoms): 11 s (64 k-points, 5 steps) and 18 s (256 k-points, 2 steps) on 4 vCPUs (Intel Xeon).", "Our DFT code, r²SCAN+rVV10 single point with band energies, 2 runs (4 atoms, 64 k-points): 5 s (bands at 13 k-points) and 6 s (bands at 48 k-points) on 4 vCPUs (Intel Xeon).", "Our DFT code, r²SCAN+rVV10+SOC single point with band energies (4 atoms, 49 k-points, bands at 9 k-points): 17 s on 4 vCPUs (Intel Xeon).", "Our DFT code, r²SCAN+rVV10+SOC single point with band energies (4 atoms, 49 k-points, with a search for the band edges over many further k-points): 9 s on 16 vCPUs (Intel Xeon).", "Together these used 8.3 vCPU-minutes."]}}